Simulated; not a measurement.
{"formula": "V6Fe5Ru", "space_group": "Immm", "property": "magnetocrystalline anisotropy and orbital moments", "method": {"name": "r²SCAN with spin–orbit coupling, in the projected form, by second variation, summed by tetrahedra, without the spins' canting", "program": "dft", "known_error": "On 20 ferromagnetic metals in our tests, given their measured structures and orders, it had the measured easy direction for 16 and the anisotropy constant within a factor of two for 10, but another order can reverse its sign. r²SCAN has no unique form for spins that can tilt. On 60 random magnets with small cells, in the DFT code but with smearing, older PAW data and coarser k-meshes, the spin–orbit part in its multicollinear form, which we trust less, differed from the projected form's by a median of 21%, and had the other sign for 6."}, "notes": ["These values belong to the calculated collinear order, which may well not be the real one, and another order would have others.", "The anisotropy is for 0 K, and includes the dipolar energy. We haven't tested the orbital moments against measurements.", "The remaining notes are on the crystal's structure and ground state.", "r²SCAN puts the magnetic metals Cr, Fe and Co too low in energy beside many of their compounds, so one that has been made can seem unstable, most of all where that element is among its competing phases.", "r²SCAN can give a metal moments that are too large, or that the real one lacks, and can choose the wrong order."], "caution": "Some of these results are doubtful; see the notes after them.", "values": {"anisotropy_constant_MJ_per_m3": 0.03, "anisotropy_energy_meV_per_magnetic_atom": 0.0026, "easy_axis": "a", "hard_axis": "b", "direction_is_clear_of_the_k_point_error": false, "spin_magnetisation_T": 0.37, "orbital_moments_μB": {"spins along a": {"V1": -0.021, "V2": -0.022, "Fe1": 0.041, "Fe2": 0.042, "Fe3": 0.042, "Ru": 0.024}, "spins along c": {"V1": -0.021, "V2": -0.023, "Fe1": 0.04, "Fe2": 0.042, "Fe3": 0.042, "Ru": 0.02}}}, "structure": {"cell": {"a": 4.15, "b": 5.861, "c": 12.482}, "sites": [["V", "4g", 0, 0.2461, 0], ["V", "8l", 0, 0.2518, 0.3319], ["Fe", "2b", 0, 0.5, 0.5], ["Fe", "4i", 0, 0, 0.1666], ["Fe", "4j", 0.5, 0, 0.333], ["Ru", "2c", 0.5, 0.5, 0]], "relaxed_in": "r²SCAN", "starting_structure": "a calculated one from the Alexandria database"}, "ground_state": {"method": "r²SCAN", "program": "dft", "energy_above_hull_meV_per_atom": 107, "magnetic_order": "ferrimagnetic"}, "notes_on_the_results": {"notes": ["In the calculated order, spins are opposed in all of the Fe3–V2 pairs at 2.52 Å and in all of the Fe1–V1 pairs at 2.53 Å. An element's sites are numbered as they come in the structure. The real crystal's pattern can be another.", "Spin–orbit coupling is added to the collinear state by second variation. In r²SCAN the spin moments within atomic spheres are V1 −0.82, V2 −1.05, Fe1 2.35, Fe2 2.41, Fe3 2.39, Ru 0.42 μB. The magnetic atoms are taken to be those of V1, V2, Fe1, Fe2 and Fe3.", "The easiest direction comes out as a. Spins along c cost 0.0026 meV per magnetic atom more, and along b, the hardest, 0.0059. The barrier between the first two is K = 0.0298 MJ/m³, to within about 0.0243 from the k-points and how they are summed. K is too near its error, so which direction is easier isn't settled.", "In meV per magnetic atom, the energy along c less that along a is made of +0.0036 from spin–orbit coupling in second variation with smearing, −0.0003 from removing the smearing and −0.0008 from the dipolar fields between the atoms (without a sample's shape). Half the change in each element's spin–orbit energy is V +0.0003, Fe +0.0008, Ru +0.0027. That splits what two elements cause together equally between them, and would add up to the first part if second order were exact.", "Orbital moments are means over a site's atoms, projected on orthogonalised (Löwdin) atomic orbitals, in second variation, and positive where parallel to the atom's spin.", "The anisotropy field 2|K|/M would be 0.200 T and the hardness 0.52, but no field, magnetic hardness or energy product is given as a value, since K's sign isn't settled.", "The dipolar part is summed over the spin density of the run without spin–orbit coupling. It leaves out each atom's field on itself, taking an atom to be all the points that lie nearest to it.", "In its projected form, r²SCAN sees the spin density only along the direction that is being tested, so a tilt of the spins away from that direction has no exchange field. Symmetry lets the spins cant when they lie along some of these directions. The projected form leaves out the energy of that canting, which can exceed the whole anisotropy, and reverse its sign.", "The finest k-mesh has 1,944 points. The directions' energies are summed on it by tetrahedra, which have no smearing but converge more slowly with the k-mesh. The density, the spin and orbital moments and the elements' shares have a Gaussian smearing of 0.1 eV. The PAW data and the cutoff, of 561 eV, are the defaults of the DFT code."]}, "run_times": {"this_property": ["r²SCAN single point (12 atoms, 243 k-points, spin-polarised): 33 s on 4 vCPUs (Intel Xeon).", "NumPy and SciPy, dipolar sum over the spin density: 7 s on 4 vCPUs (Intel Xeon).", "r²SCAN single point with force-theorem magnetic anisotropy, continued from the converged state (12 atoms, 243 k-points, 1,944-point k-mesh for the non-self-consistent bands, spin-polarised): 6.0 min on 4 vCPUs (Intel Xeon).", "Together these used 27 vCPU-minutes."]}}